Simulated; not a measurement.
{"title": "Diffusion of Hf through θ-TaN, by Ta vacancies", "series": ["Guests in θ-TaN, on the Ta site", "Hf in conducting nitrides, on a metal's site"], "method": "Plane-wave PAW DFT in our DFT code, in a neutral periodic cell of the ideal crystal, of fixed size, at 0 K, with no zero-point energy or spin–orbit coupling. The learned potential PET-OMat-S 1.0 proposed starting structures, and gives none of the values. r²SCAN relaxed them with quicker settings: a 2×2×2 k-mesh, a smearing of 0.2 eV, coarser grids, larger cores for a host's late metals, and plane waves that fade out around 390 eV. r²SCAN's energies are single points at those structures, on a 6×6×6 mesh (interpolated from a coarser one) with that cutoff at 510 eV and a search for lower electronic and magnetic states, and are extrapolated from a smearing of 0.1 eV to none. PBEsol, RPBE and optB86b-vdW gave single points on the coarse mesh, with spin only where r²SCAN has moments and with those structures stretched to each one's own lattice, and take r²SCAN's correction for the mesh. Tantalum has 13 valence electrons.", "search": "The potential found 6 forms and tried 39 paths between them. r²SCAN then made 7 relaxations, screened the saddles that could matter by single points, and made 6 climbing-image elastic bands, from bent starts. No saddle's vibrations were calculated. The search allows one vacancy, within 5.2 Å of the guest, and at most one host atom on a wrong site, so it leaves out clusters of vacancies. This is diffusion through the perfect lattice, while in a real film grain boundaries are often much faster.", "definitions": "The migration barrier is the highest saddle of the lowest path found on which the guest can travel without end, over the defect's lowest form. The pair has to travel as a whole, so the vacancy must also get round the guest, or leave it and come back. A binding energy is positive where the two attract. The activation energies are the highest saddle over the lone guest on its site, with and without the cost of making the vacancy, and hold at low temperature while few guests are paired. But where a vacancy costs less than the binding energy, most guests on these sites are paired in equilibrium, so the one with equilibrium vacancies counts from the pair, and equals the migration barrier. Clusters aren't allowed for. A guest that prefers another sort of site has to pay that difference too. A removed host atom goes to a reservoir at either of two limits. Each is where the host meets that pure element (body-centred cubic Ta; N₂ gas) or, if that comes first, where the other element's vacancies cost nothing. Each method has its own limits, which are named as in r²SCAN. These are outer bounds, which ignore antisites, the host's other compounds and any that the guest would form. A relaxation volume is by how much the defect would swell the crystal at a fixed shape (which the bulk modulus also assumes), and directions are on the conventional cell's three axes.", "known_errors": "Against measurements, the main method's activation energies with equilibrium vacancies, taken at a pure element's chemical potential or midway between the two and not at these records' narrower limits, were 51% off on average (2.25 eV, and at worst 101% too high, for Mo in MoSi₂) for 10 cases in TiC, ZrC, NbC, NiAl, MoSi₂, TiSi₂, CoSi₂ and TiN, and 9 were too high. That misses our mark for the values. The other functionals erred alike. The cell's size and the search's limits explain a part. The rest, which wasn't tested, is probably that real samples are off stoichiometry, and diffuse by clusters of defects or along boundaries. So diffusion in a real film may be many decades faster. The barrier wasn't checked apart from the other terms. In tests, a final mesh 1.6 times as dense moved 9 barriers by 0.01 eV on average (0.4% of their size, and 0.03 eV at most), and 21 vacancies' formation energies by 0.03 eV on average (1.4% of their size, and 0.13 eV at most). Cells of twice the size moved 14 barriers by 0.09 eV on average (3.0% of their size, and 0.39 eV at most), and 12 vacancies' formation energies by 0.07 eV on average (2.3% of their size, and 0.29 eV at most). VASP in our DFT code's place moved 7 barriers by 0.01 eV on average (0.3% of their size, and 0.02 eV at most), and 4 vacancies' formation energies by 0.01 eV on average (0.3% of their size, and 0.02 eV at most). The search can miss a lower path or form. Of 53 routes that a test searched again, twice as hard and with other potentials, 4 ended with a saddle or a resting form over 0.1 eV lower, and 2 with one that much higher, by up to 23% of the barrier. Binding energies are less sure in proportion. The denser mesh moved 7 of them by 0.03 eV on average (9% of their size, and 0.06 eV at most), and the larger cells moved 10 by 0.04 eV (10%, and 0.14 eV at most).", "host": {"name": "θ-TaN", "structure": "WC type", "space_group": "P-6m2 (187)", "r²SCAN lattice constants, Å": [2.936, 2.936, 2.885], "r²SCAN bulk modulus, GPa": 357, "supercell": "128 sites, at least 11.54 Å from their images", "formation energy, eV per atom": {"r²SCAN": -1.33, "PBEsol": -1.33, "RPBE": -0.94, "optB86b-vdW": -1.33}, "r²SCAN mean Bader charges, e": {"Ta": 1.66, "N": -1.66}, "r²SCAN chemical potentials, in eV from the pure elements'": {"Ta-rich": {"Ta": 0.0, "N": -2.65}, "N-rich": {"Ta": -2.65, "N": 0.0}}}, "values": {"migration barrier, eV": {"r²SCAN": 3.91, "PBEsol": 3.83, "RPBE": 3.67, "optB86b-vdW": 3.77}, "vacancy's formation energy, eV": {"against pure Ta": {"r²SCAN": 3.66, "PBEsol": 3.68, "RPBE": 3.01, "optB86b-vdW": 3.66}, "Ta-rich": {"r²SCAN": 3.66, "PBEsol": 3.68, "RPBE": 3.01, "optB86b-vdW": 3.66}, "N-rich": {"r²SCAN": 1.0, "PBEsol": 1.01, "RPBE": 1.12, "optB86b-vdW": 0.99}}, "activation energy with equilibrium vacancies, eV": {"Ta-rich": {"r²SCAN": 7.24, "PBEsol": 7.23, "RPBE": 6.41, "optB86b-vdW": 7.17}, "N-rich": {"r²SCAN": 4.58, "PBEsol": 4.56, "RPBE": 4.52, "optB86b-vdW": 4.5}}, "binding energy of the lowest pair, eV": {"r²SCAN": 0.33, "PBEsol": 0.28, "RPBE": 0.27, "optB86b-vdW": 0.27}, "activation energy at a fixed concentration of vacancies, eV": {"r²SCAN": 3.58, "PBEsol": 3.55, "RPBE": 3.4, "optB86b-vdW": 3.51}, "r²SCAN binding energy of a pair 5.09 Å apart, partly with the quicker settings, eV": 0.02, "the path's highest hop that moves the guest": {"in which": "the guest moves 2.83 Å", "its top over the lowest pair, eV": {"r²SCAN": 3.06, "PBEsol": 3.04, "RPBE": 2.92, "optB86b-vdW": 3.01}}, "directions": "That barrier is for travel within the (0 0 1) plane or any equivalent. A vacancy that goes further than 5.2 Å from the guest wasn't tried, and might open more directions at that barrier.", "migration barrier in all three dimensions (an upper bound), eV": {"r²SCAN": 4.12, "PBEsol": 3.98, "RPBE": 3.84, "optB86b-vdW": 3.94}, "agreement": "r²SCAN, PBEsol, RPBE and optB86b-vdW put the migration barrier from 3.67 to 3.91 eV, a spread of 6% of r²SCAN's value."}, "rates": {"about": "Each is log₁₀ of a rate in s⁻¹, as ν exp(−E/kT) with that functional's energy. ν is 3.6 THz, the frequency in a sine-shaped well of the limiting hop's r²SCAN height, length and mass. That leaves out the entropy and the number of equivalent hops, which can add two or more decades, and an error of 0.1 eV is 0.75 decades at 400 °C.", "one pair's passages over the highest saddle": {"100 °C": {"r²SCAN": -40.3, "PBEsol": -39.2, "RPBE": -37.0, "optB86b-vdW": -38.4}, "400 °C": {"r²SCAN": -16.7, "PBEsol": -16.1, "RPBE": -14.9, "optB86b-vdW": -15.7}, "800 °C": {"r²SCAN": -5.8, "PBEsol": -5.4, "RPBE": -4.7, "optB86b-vdW": -5.2}}}, "the lowest form, in r²SCAN": {"form": "The guest is on a site of Ta, 0.06 Å from its centre. Empty site: Ta (2.9 Å from the guest).", "guest's nearest atoms' distances, Å": {"N": [2.21, 2.21, 2.27, 2.27, 2.27, 2.27], "Ta": [2.85]}, "guest's Bader charge, e": 1.95, "guest's Bader volume, Å³": 11.0, "guest's moment, μB": 0.03, "relaxation volume, Å³": -2.0, "atoms around the guest (x y z from it, Å)": "N 1.45 -0.72 1.51; N 1.45 -0.72 -1.51; N -0.06 1.74 1.46; N -0.06 1.74 -1.46; N -1.53 -0.84 1.45; N -1.53 -0.84 -1.45; Ta 2.85 0.03 0.00; Ta -0.04 0.04 2.89; Ta -0.04 0.04 -2.89; Ta 1.42 2.58 0.00; Ta -1.53 -2.57 0.00; Ta -2.99 0.02 0.00; Ta -1.53 2.57 0.00"}, "the highest saddle, in r²SCAN": {"on a hop in which": "an atom of Ta moves 2.86 Å", "that atom's nearest atoms' distances, Å": {"N": [1.98, 1.98, 2.46, 2.46, 2.49, 2.49], "Ta": [2.51]}, "guest's nearest atoms' distances, Å": {"N": [2.21, 2.21, 2.27, 2.27, 2.29, 2.29], "Ta": [2.86]}, "guest's Bader charge, e": 1.94, "guest's Bader volume, Å³": 11.0, "guest's moment, μB": 0.09, "relaxation volume, Å³": 0.8, "atoms around the guest (x y z from it, Å)": "N 1.44 -0.70 1.52; N 1.44 -0.70 -1.52; N -1.55 -0.80 -1.45; N -1.55 -0.80 1.45; N -0.04 1.76 1.46; N -0.04 1.76 -1.46; Ta 2.86 0.05 0.00; Ta -0.05 0.07 -2.89; Ta -0.05 0.07 2.89; Ta -1.56 -2.51 0.00; Ta -1.49 2.56 0.00; Ta 1.44 2.60 0.00; Ta -3.00 0.06 0.00"}, "path": {"about": "Energies here are r²SCAN's with the quicker settings, over form A, which is the lowest with the final ones. These hops can be repeated without end, and each round advances the guest by 2.54 Å along [1 -1 0] on average.", "forms": {"A": {"energy, eV": 0.0, "form": "The guest is on a site of Ta, 0.06 Å from its centre. Empty site: Ta (2.9 Å from the guest)."}, "B": {"energy, eV": 0.31, "form": "The guest is on a site of Ta, 0.0 Å from its centre. Empty site: Ta (5.1 Å from the guest)."}}, "hops": [{"from": "A", "to": "B", "in which": "an atom of Ta moves 2.86 Å", "top, eV": 3.92}, {"from": "B", "to": "A", "in which": "an atom of Ta moves 2.86 Å", "top, eV": 3.92}, {"from": "A", "to": "A", "in which": "an atom of Ta moves 2.9 Å", "top, eV": 3.85}, {"from": "A", "to": "A", "in which": "the guest moves 2.83 Å", "top, eV": 3.12}]}, "run_times": ["r²SCAN relaxation of the perfect supercell, in our DFT code (128 atoms): 56 s on 16 vCPUs (AMD EPYC).", "r²SCAN single points at the full cutoff, on the fine mesh with a search for lower electronic states, and on the coarse mesh, in our DFT code, 2 runs (127 to 128 atoms): 532 to 1,585 s each on 16 vCPUs (AMD EPYC).", "single points in PBEsol, RPBE, optB86b-vdW, in our DFT code, 2 runs (127 to 128 atoms): 117 to 940 s each on 8 vCPUs (AMD EPYC).", "relaxations of a reference crystal or molecule in each functional, in our DFT code, 8 runs (1 to 2 atoms): 5 to 23 s each on 8 vCPUs (AMD EPYC).", "a search for forms and paths with the learned potential PET-OMat-S 1.0, which only proposes structures (127 atoms): 453 s on 8 vCPUs (AMD EPYC).", "a stretch of the search for the lowest path, which is many r²SCAN relaxations and elastic bands, in our DFT code (127 atoms): 128 s on one H100.", "r²SCAN single points at the full cutoff, on the fine mesh with a search for lower electronic states, and on the coarse mesh, in our DFT code, 6 runs (127 to 128 atoms): 33 to 143 s each on one H100.", "single points in PBEsol, RPBE, optB86b-vdW, in our DFT code, 2 runs (127 to 128 atoms): 10 to 199 s each on one H100.", "a search for single sites' forms with the learned potential PET-OMat-S 1.0, which only proposes structures, 2 runs (127 to 128 atoms): 84 to 508 s each on 4 vCPUs (AMD EPYC).", "r²SCAN relaxations of one site, in our DFT code, 2 runs (127 to 128 atoms): 49 to 99 s each on 8 vCPUs (AMD EPYC)."]}